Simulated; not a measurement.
{"formula": "WAl", "space_group": "P4/nmm", "property": "relaxed structure and formation energy", "method": {"name": "r²SCAN", "program": "our DFT code", "known_error": "On alloys and other crystals with few anions or none in our tests, it missed measured formation enthalpies by 0.05 eV per atom and volumes by 1.5% on average. Its competing phases and elements may have used one too. Put on one zero, their energies agreed within 0.13 meV per atom in nine of ten, but about one magnetic run in fifty ended in another state."}, "notes": ["A learned potential took the relaxation's first steps, and DFT finished it. No distortion of lower symmetry was looked for, except any that an order of spins or orbitals brings, so the crystal may be unstable against one.", "The values with spin–orbit coupling rest on a further run, with no atom moved. All the others leave it out. In our tests on six compounds, our DFT code and VASP differed by 0.01 eV per atom on average in the coupling's effect on the formation energy.", "The hull is built from a list of measured and predicted phases of these elements, in the same method. Most of those were relaxed by a learned potential and then loosely by DFT, which in a few left the potential's cell as it was.", "In our tests the cohesive energies of 22 transition metals missed by 0.4 eV per atom on average, and a compound carries its elements' errors in proportion.", "The states at the Fermi level are averaged over about 0.1 eV.", "The formation energy is relative to bcc W and fcc Al.", "Our list of phases has no other structure of this formula, so none was compared."], "structure": {"origin_choice": 2, "cell": {"a": 3.245, "c": 5.826}, "sites": [["W", "2c", 0.25, 0.25, 0.1173], ["Al", "2c", 0.25, 0.25, 0.6241]], "relaxed_in": "r²SCAN", "before_relaxation": {"source": "a calculated one, made by putting other elements into a structure from the Materials Project or the Crystallography Open Database and relaxing it with the learned potential PET-OMat", "space_group": "P4/nmm", "origin_choice": 2, "cell": {"a": 3.269, "c": 5.839}, "sites": [["W", "2c", 0.25, 0.25, 0.1177], ["Al", "2c", 0.25, 0.25, 0.6241]]}}, "values": {"formation_energy_eV_per_atom": -0.116, "energy_above_hull_meV_per_atom": 27, "cohesive_energy_eV_per_atom": 5.9, "band_gap_eV": 0.0, "states_at_fermi_level_per_eV_per_atom": 0.4, "unenhanced_sommerfeld_coefficient_mJ_per_K2_per_mol_of_atoms": 0.94, "density_g_per_cm3": 11.41, "volume_Å3_per_atom": 15.34, "magnetic_order": "none", "formation_energy_with_spin_orbit_eV_per_atom": -0.102, "band_gap_with_spin_orbit_eV": 0.0, "states_at_fermi_level_with_spin_orbit_per_eV_per_atom": 0.44, "dimensions_of_bonding": 3, "is_polar": false, "nearest_neighbours_Å": {"W–W": 2.67, "Al–Al": 2.71}, "neighbours": {"W": "8 W (4 at 2.67 and 4 at 3.25 Å) and 6 Al (4 at 2.75, 1 at 2.87 and 1 at 2.95 Å)", "Al": "4 Al at 2.71 Å and 6 W (4 at 2.75, 1 at 2.87 and 1 at 2.95 Å)"}, "lowest_mixture_of_other_formulas": [{"formula": "W3Al8", "space_group": "C2/m", "share_of_atoms": 0.524, "formation_energy_eV_per_atom": -0.2, "structure_is_by_analogy": true}, {"formula": "W3Al", "space_group": "Pm-3n", "share_of_atoms": 0.476, "formation_energy_eV_per_atom": -0.082, "structure_is_by_analogy": true}], "energy_above_that_mixture_meV_per_atom": 27}, "notes_on_the_results": {"notes": ["The relaxed crystal is itself among the listed phases, one from Alexandria.", "No lower state came from starting with parallel spins."]}, "run_times": {"relaxation_and_ground_state": ["The learned potential PET-MAD, first guess at the structure, which DFT may not use (4 atoms): 11 s on 4 vCPUs (Intel Xeon).", "Our DFT code, r²SCAN single point, 4 runs (4 atoms): from 4 s to 6 s (both of those: 486 k-points, spin-polarised, light settings) on 4 vCPUs, summing to 21 s.", "Our DFT code, r²SCAN relaxation, 2 runs (4 atoms): 12 s (576 k-points, 6 steps) and 14 s (3,200 k-points, 7 steps) on 4 vCPUs (Intel Xeon).", "Our DFT code, r²SCAN single point with band energies (4 atoms, 720 k-points, bands at 292 k-points): 5 s on 4 vCPUs (Intel Xeon 6975P-C).", "Our DFT code, r²SCAN single point with density of states (4 atoms, 2,250 k-points): 8 s on 4 vCPUs (Intel Xeon).", "Our DFT code, r²SCAN+SOC single point with density of states (4 atoms, 2,250 k-points): 25 s on 4 vCPUs (Intel Xeon).", "Together these used 6.4 vCPU-minutes."]}}